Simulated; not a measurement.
{"formula": "Ca2ScPt4Ge3", "space_group": "P-4m2", "property": "orbital make-up of the electronic states", "method": {"name": "r²SCAN, with Löwdin's projections of the states", "program": "our DFT code", "known_error": "In our tests on 61 crystals, our DFT code and VASP agreed within 0.05 eV on a centre and 1 point on a share nine times in ten, but another choice of orbitals often changes a share by 10 to 60% of itself, and typically moves a centre by 0.1 eV, or by 0.3 for an early metal's d and 0.7 for a metal's p."}, "notes": ["Our DFT code projects the states on free atoms' orbitals, made orthogonal by Löwdin's method, and our own script averages over energy, so counts and shares are approximate.", "A shell's centre is the mean energy of the middle 80% of its filled states, over all its element's atoms, and its marks are the means around their 10% and 90% points. Its count includes its share of the bonds, so a formally empty shell has one too.", "Energies are from the Fermi level, and states are counted down to −12 eV, or −17 for Sc 3d, Ge 4s and Ge 4p. A shell may have gaps between its marks, so its centre is a mean and needn't be a level. Weight in a distant band can pull a mark far out, and the centre too.", "Densities of states are of both spins, and are converged to about 5%, except beside narrow peaks and in dips. Those at the Fermi level are averaged over about 0.1 eV, so beside a steep edge they take in its tail.", "The rest of the states lies in shells that aren't named, such as most elements' outer s, or in no orbital, as between the atoms. Most metals' empty p shells aren't projected on, so their neighbours' counts and shares take in part of that weight.", "The empty d shell of Ca is projected on for the shares, and not for the counts.", "The d shells of Ca and Sc are wide enough to take in part of the neighbours' states, so their weight in the filled states and at the Fermi level can be too high.", "These states are calculated without spin–orbit coupling, which would split Pt 5d."], "values": {"filled_shells": {"Sc 3d": {"electrons_per_atom": 1.9, "centre_eV": -2.7, "lower_mark_eV": -5.8, "upper_mark_eV": -0.3}, "Pt 5d": {"electrons_per_atom": 9.1, "centre_eV": -3.89, "lower_mark_eV": -5.6, "upper_mark_eV": -2.3}, "Ge 4s": {"electrons_per_atom": 1.5, "centre_eV": -9.31, "lower_mark_eV": -10.8, "upper_mark_eV": -2.9}, "Ge 4p": {"electrons_per_atom": 3.2, "centre_eV": -3.73, "lower_mark_eV": -6.3, "upper_mark_eV": -0.5}}, "states_at_the_fermi_level_per_eV_per_atom": 0.56, "mean_states_per_eV_per_atom_in_ranges_from_the_fermi_level": {"−1.5 to 0 eV": 0.42, "−0.3 to 0 eV": 0.58, "0 to 0.3 eV": 0.58, "0 to 1.5 eV": 0.44}, "shares_at_the_fermi_level_percent": {"Pt 5d": 33, "Ge 4p": 27, "Ca 3d": 12, "Sc 3d": 11, "Ge 4s": 2, "the rest": 15}, "states_at_the_fermi_level_per_eV_per_atom_of_its_element": {"Ca 3d": 0.33, "Sc 3d": 0.64, "Pt 5d": 0.47, "Ge 4s": 0.038, "Ge 4p": 0.51}}, "structure": {"cell": {"a": 4.163, "c": 11.052}, "sites": [["Ca", "2g", 0, 0.5, 0.2636], ["Sc", "1a", 0, 0, 0], ["Pt", "1c", 0.5, 0.5, 0.5], ["Pt", "1d", 0, 0, 0.5], ["Pt", "2g", 0, 0.5, 0.8508], ["Ge", "1b", 0.5, 0.5, 0], ["Ge", "2g", 0, 0.5, 0.6311]], "relaxed_in": "r²SCAN", "starting_structure": "a calculated one from the Alexandria database"}, "ground_state": {"method": "r²SCAN", "program": "our DFT code", "energy_above_hull_meV_per_atom": 58, "magnetic_order": "none"}, "notes_on_the_results": {"notes": ["Within 1.5 eV of the Fermi level the density of states, per eV and atom and averaged over about 0.1 eV, is highest (0.60) at +0.20 eV. Within 1.5 eV of the Fermi level it is lowest (0.30) at the lower end of that range."]}, "run_times": {"this_property": ["Our DFT code, r²SCAN single point with density of states, 2 runs (10 atoms, 324 k-points, 1,536-point k-mesh for the density of states): 35 to 36 s each on 16 vCPUs (AMD EPYC).", "Of these, the runs added for the analysis of the shells (methods run: r²SCAN) used 9.6 vCPU-minutes.", "Of these, the runs added for the analysis of the Fermi level (methods run: r²SCAN) used 9.3 vCPU-minutes.", "A calculation may also rest on runs that weren't added for it."]}}